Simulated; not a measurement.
{"series": "a proton's hop in amorphous Al₂O₃, towards the channel's middle, in a stack of amorphous Al₂O₃ on amorphous InGaZn₄O₇, by its depth at interface 2, amorphous InGaZn₄O₇ over amorphous Al₂O₃", "what_changes": "its depth, and with it the local bonds and strain, which differ from site to site", "about": "These values are gathered from the members' own records, and the series may have further members that aren't given here. A pair of members is compared in the methods that have both. The methods disagree on it if two put it in opposite orders, each by more than any stated margin, and it's otherwise too close to tell if one is within that margin. Signs are counted likewise. A percentage is null where the mean size is within the margin. Agreement between methods doesn't show that they're right.", "quantities": [{"quantity": "the barrier from the start, in eV", "methods_and_checks": ["Plane-wave PAW DFT, with waves that fade out about a cutoff of 510 eV and end at 561, the one k-point (¼, ¼, ¼) and 0.01 eV of Gaussian smearing. A learned potential proposed each route, and r²SCAN and HSE06 each relaxed its ends and its elastic band, unless a member's note says otherwise. The other hybrids are single points on HSE06's path, and the other functionals on r²SCAN's. Each member has its own lowest route, so the partner atoms can differ, as well as what the series changes. A route has a start and an end. Each is this route's own local minimum, with the reactants or the products side by side, and their lowest form can lie well under it. Against 10 measured activation energies of H₂'s reaction with dangling bonds and of the H's loss, with zero-point terms, HSE06 was 0.35 eV off on average (16% of their size). That missed our marks, but beat predicting no change between like cases. The others' mean misses were: HISS 0.36 eV (17%), r²SCAN 0.39 eV (18%). At the Si and Ge of a channel, its barriers counted from H₂ in the gas were on average 0.33 eV too low (21%), and its energies to free an H atom 0.48 eV too high (18%). Some of the measured barriers count from H₂ dissolved in the oxide, which could move that first error by 0.1 eV (6%) either way. Those are all in Si, SiGe, SiC or SiO₂, and no other material's, passivant's or step's energy was checked."], "members": [{"member": "at a depth of 0.4 Å (O109, which was bonded to two Al and one In)", "HSE06": 0.34, "HISS": 0.36, "r²SCAN": 0.35}, {"member": "at a depth of 1.3 Å (O135, which was bonded to two Al and one In)", "note": "In r²SCAN another route's start, with the reactants placed otherwise, lies 0.15 eV under this one's, so the barrier from there is that much higher. In r²SCAN another route's end, with the products placed otherwise, lies 0.28 eV under this one's, so the barrier from there is that much higher. The two paths differ in whether In20–O135 changes, so some of the functionals' spread may come from that.", "HSE06": 0.24, "HISS": 0.28, "r²SCAN": 0.24}, {"member": "at a depth of 2.1 Å (O129, which was bonded to three Al)", "note": "In r²SCAN another route's end, with the products placed otherwise, lies 0.35 eV under this one's, so the barrier from there is that much higher.", "HSE06": 0.17, "HISS": 0.23, "r²SCAN": 0.15}, {"member": "at a depth of 3.0 Å (O204, which was bonded to three Al)", "HSE06": 0.16, "HISS": 0.19, "r²SCAN": 0.14}, {"member": "at a depth of 5.1 Å (O210, which was bonded to three Al)", "note": "In r²SCAN another route's end, with the products placed otherwise, lies 0.19 eV under this one's, so the barrier from there is that much higher.", "HSE06": 1.61, "HISS": 1.69, "r²SCAN": 1.6}], "agreement": {"margin": 0.05, "all methods": {"on_each_member's_sign": {"agree": 5, "disagree": 0}, "on_each_pair's_order": {"agree": 8, "disagree": 0, "too_close_to_tell": 2}}, "HISS against HSE06": {"on_each_member's_sign": {"agree": 5, "disagree": 0}, "on_each_pair's_order": {"agree": 8, "disagree": 0, "too_close_to_tell": 2}, "mean_difference": 0.046, "mean_absolute_difference_as_percent_of_the_mean_size": 9.1, "mean_absolute_difference_in_changes_between_members_as_percent_of_their_mean_size": 4.9}, "r²SCAN against HSE06": {"on_each_member's_sign": {"agree": 5, "disagree": 0}, "on_each_pair's_order": {"agree": 9, "disagree": 0, "too_close_to_tell": 1}, "mean_difference": -0.008, "mean_absolute_difference_as_percent_of_the_mean_size": 2.4, "mean_absolute_difference_in_changes_between_members_as_percent_of_their_mean_size": 2.6}}}, {"quantity": "the reverse barrier, in eV", "methods_and_checks": ["Plane-wave PAW DFT, with waves that fade out about a cutoff of 510 eV and end at 561, the one k-point (¼, ¼, ¼) and 0.01 eV of Gaussian smearing. A learned potential proposed each route, and r²SCAN and HSE06 each relaxed its ends and its elastic band, unless a member's note says otherwise. The other hybrids are single points on HSE06's path, and the other functionals on r²SCAN's. Each member has its own lowest route, so the partner atoms can differ, as well as what the series changes. A route has a start and an end. Each is this route's own local minimum, with the reactants or the products side by side, and their lowest form can lie well under it. Against 10 measured activation energies of H₂'s reaction with dangling bonds and of the H's loss, with zero-point terms, HSE06 was 0.35 eV off on average (16% of their size). That missed our marks, but beat predicting no change between like cases. The others' mean misses were: HISS 0.36 eV (17%), r²SCAN 0.39 eV (18%). At the Si and Ge of a channel, its barriers counted from H₂ in the gas were on average 0.33 eV too low (21%), and its energies to free an H atom 0.48 eV too high (18%). Some of the measured barriers count from H₂ dissolved in the oxide, which could move that first error by 0.1 eV (6%) either way. Those are all in Si, SiGe, SiC or SiO₂, and no other material's, passivant's or step's energy was checked."], "members": [{"member": "at a depth of 0.4 Å (O109, which was bonded to two Al and one In)", "HSE06": 0.61, "HISS": 0.72, "r²SCAN": 0.54}, {"member": "at a depth of 1.3 Å (O135, which was bonded to two Al and one In)", "note": "In r²SCAN another route's start, with the reactants placed otherwise, lies 0.15 eV under this one's, so the barrier from there is that much higher. In r²SCAN another route's end, with the products placed otherwise, lies 0.28 eV under this one's, so the barrier from there is that much higher. The two paths differ in whether In20–O135 changes, so some of the functionals' spread may come from that.", "HSE06": 0.33, "HISS": 0.39, "r²SCAN": 0.32}, {"member": "at a depth of 2.1 Å (O129, which was bonded to three Al)", "note": "In r²SCAN another route's end, with the products placed otherwise, lies 0.35 eV under this one's, so the barrier from there is that much higher.", "HSE06": 0.75, "HISS": 0.82, "r²SCAN": 0.75}, {"member": "at a depth of 3.0 Å (O204, which was bonded to three Al)", "HSE06": 0.95, "HISS": 1.08, "r²SCAN": 0.94}, {"member": "at a depth of 5.1 Å (O210, which was bonded to three Al)", "note": "In r²SCAN another route's end, with the products placed otherwise, lies 0.19 eV under this one's, so the barrier from there is that much higher.", "HSE06": 0.63, "HISS": 0.71, "r²SCAN": 0.62}], "agreement": {"margin": 0.05, "all methods": {"on_each_member's_sign": {"agree": 5, "disagree": 0}, "on_each_pair's_order": {"agree": 9, "disagree": 0, "too_close_to_tell": 1}}, "HISS against HSE06": {"on_each_member's_sign": {"agree": 5, "disagree": 0}, "on_each_pair's_order": {"agree": 9, "disagree": 0, "too_close_to_tell": 1}, "mean_difference": 0.09, "mean_absolute_difference_as_percent_of_the_mean_size": 13.8, "mean_absolute_difference_in_changes_between_members_as_percent_of_their_mean_size": 13.0}, "r²SCAN against HSE06": {"on_each_member's_sign": {"agree": 5, "disagree": 0}, "on_each_pair's_order": {"agree": 9, "disagree": 0, "too_close_to_tell": 1}, "mean_difference": -0.02, "mean_absolute_difference_as_percent_of_the_mean_size": 3.1, "mean_absolute_difference_in_changes_between_members_as_percent_of_their_mean_size": 10.1}}}, {"quantity": "the reaction energy, in eV", "methods_and_checks": ["Plane-wave PAW DFT, with waves that fade out about a cutoff of 510 eV and end at 561, the one k-point (¼, ¼, ¼) and 0.01 eV of Gaussian smearing. A learned potential proposed each route, and r²SCAN and HSE06 each relaxed its ends and its elastic band, unless a member's note says otherwise. The other hybrids are single points on HSE06's path, and the other functionals on r²SCAN's. Each member has its own lowest route, so the partner atoms can differ, as well as what the series changes. A route has a start and an end. Each is this route's own local minimum, with the reactants or the products side by side, and their lowest form can lie well under it. Against 10 measured activation energies of H₂'s reaction with dangling bonds and of the H's loss, with zero-point terms, HSE06 was 0.35 eV off on average (16% of their size). That missed our marks, but beat predicting no change between like cases. The others' mean misses were: HISS 0.36 eV (17%), r²SCAN 0.39 eV (18%). At the Si and Ge of a channel, its barriers counted from H₂ in the gas were on average 0.33 eV too low (21%), and its energies to free an H atom 0.48 eV too high (18%). Some of the measured barriers count from H₂ dissolved in the oxide, which could move that first error by 0.1 eV (6%) either way. Those are all in Si, SiGe, SiC or SiO₂, and no other material's, passivant's or step's energy was checked."], "members": [{"member": "at a depth of 0.4 Å (O109, which was bonded to two Al and one In)", "HSE06": -0.27, "HISS": -0.36, "r²SCAN": -0.19}, {"member": "at a depth of 1.3 Å (O135, which was bonded to two Al and one In)", "note": "In r²SCAN another route's start, with the reactants placed otherwise, lies 0.15 eV under this one's, so the barrier from there is that much higher. In r²SCAN another route's end, with the products placed otherwise, lies 0.28 eV under this one's, so the barrier from there is that much higher. The two paths differ in whether In20–O135 changes, so some of the functionals' spread may come from that.", "HSE06": -0.09, "HISS": -0.11, "r²SCAN": -0.07}, {"member": "at a depth of 2.1 Å (O129, which was bonded to three Al)", "note": "In r²SCAN another route's end, with the products placed otherwise, lies 0.35 eV under this one's, so the barrier from there is that much higher.", "HSE06": -0.58, "HISS": -0.59, "r²SCAN": -0.6}, {"member": "at a depth of 3.0 Å (O204, which was bonded to three Al)", "HSE06": -0.79, "HISS": -0.89, "r²SCAN": -0.8}, {"member": "at a depth of 5.1 Å (O210, which was bonded to three Al)", "note": "In r²SCAN another route's end, with the products placed otherwise, lies 0.19 eV under this one's, so the barrier from there is that much higher.", "HSE06": 0.97, "HISS": 0.98, "r²SCAN": 0.99}], "agreement": {"margin": 0.05, "all methods": {"on_each_member's_sign": {"agree": 5, "disagree": 0}, "on_each_pair's_order": {"agree": 10, "disagree": 0}}, "HISS against HSE06": {"on_each_member's_sign": {"agree": 5, "disagree": 0}, "on_each_pair's_order": {"agree": 10, "disagree": 0}, "mean_difference": -0.042, "mean_absolute_difference_as_percent_of_the_mean_size": 8.5, "mean_absolute_difference_in_changes_between_members_as_percent_of_their_mean_size": 7.5}, "r²SCAN against HSE06": {"on_each_member's_sign": {"agree": 5, "disagree": 0}, "on_each_pair's_order": {"agree": 10, "disagree": 0}, "mean_difference": 0.018, "mean_absolute_difference_as_percent_of_the_mean_size": 5.6, "mean_absolute_difference_in_changes_between_members_as_percent_of_their_mean_size": 5.7}}}]}